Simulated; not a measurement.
{"formula": "Na2HfSe3", "space_group": "C2/m", "property": "Bader charges", "method": {"name": "r²SCAN, with Bader's analysis of the density", "program": "our DFT code", "known_error": "In our tests on over 100 crystals, our DFT code's and VASP's mean charges of an element differed by 0.01 e in the median, and by about 0.3 e at most, in perchlorates, where our DFT code's match a calculation with all the electrons."}, "notes": ["A Bader charge is not an oxidation state: in a salt it's usually smaller, and in an alloy it also counts how the atoms share the space.", "Our own script averages the atoms' charges, and gives any maximum of the density on a bond between two like atoms of a non-metal or metalloid to those atoms.", "The values leave out spin–orbit coupling.", "The remaining notes are on the crystal's structure and ground state.", "The gap in r²SCAN is typically 20 to 30% too narrow, by our tests.", "With spin–orbit coupling a gap in r²SCAN is usually too narrow, so it needn't be nearer the real one than the gap without."], "values": {"mean_charges_e": {"Na": 0.86, "Hf": 2.15, "Se": -1.29}, "mean_basin_volumes_Å3": {"Na": 9.4, "Hf": 13.4, "Se": 36.6}}, "structure": {"cell": {"a": 6.916, "b": 11.997, "c": 7.242, "beta": 108.82}, "sites": [["Na", "2a", 0, 0, 0], ["Na", "2d", 0, 0.5, 0.5], ["Na", "4g", 0, 0.343, 0], ["Hf", "4h", 0, 0.1686, 0.5], ["Se", "4i", 0.2134, 0, 0.7215], ["Se", "8j", 0.2437, 0.1809, 0.2765]], "relaxed_in": "r²SCAN", "starting_structure": "a calculated one, made by putting other elements into a structure from the Materials Project or the Crystallography Open Database and relaxing it with the learned potential PET-OMat"}, "ground_state": {"method": "r²SCAN", "program": "our DFT code", "energy_above_hull_meV_per_atom": 0, "magnetic_order": "none"}, "run_times": {"this_property": ["Our DFT code, r²SCAN single point with Bader charges (12 atoms, 180 k-points): 8 s on 16 vCPUs (AMD EPYC)."]}}